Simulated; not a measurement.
{"material": "amorphous SiO₂/largely crystalline HfO₂ with an oxide layer of 75% Pa and 25% V", "family": "dipole layers between amorphous silica and largely crystalline hafnia", "design": {"dopant": "V", "codopant": "Pa", "share": 75}, "added_cations_1e14_per_cm2": {"Pa": 5.44, "V": 1.81}, "method": "Learned potentials made this structure. NEP89 quenched the two films, and PET-MAD relaxed them, and then, with every mass set to 25 u, melted the middle of the stack at 5000 K, held it at 3200 K for 4.5 ps, cooled it to 1400 K in 9 ps and then to 100 K, and relaxed it. r²SCAN at 500 eV (PAW, Γ point, dipole correction) then relaxed it for up to 12 steps, towards 0.12 eV/Å. Atoms tagged 0 stayed where the potentials put them, and those tagged 2 moved as one body. The undoped stacks' and crystalline oxides' values were calculated beforehand in the DFT code, with the same PAW files. A threshold shift is the vacuum step of a blank, which is the same stack with a layer of HfO₂, less this stack's.", "check_against_measurements": "This method missed its check: for six elements, differences between mean shifts were 0.32 V off, where 0.25 was allowed and predicting no change gives 0.44. That supports a large change's direction, and not its size. The other quantities are unchecked. No measured shift was compared for Pa. No measured shift was compared for V.", "limits": "There is no silicon channel, gate metal or fixed charge, and the layer was put at the interface by hand. The potentials have no explicit long-range electrostatics. PET-MAD's energies favour large dipoles more than r²SCAN's do, so it probably exaggerates differences between layers. The slab's free faces can set its gap. The melt's height is fixed by an assumed volume for each oxide, which the added thickness mostly repeats.", "note": "This is one small glass. Its step scatters from glass to glass by 0.6 to 1.2 V, depending on the layer, so only the mean of many is a prediction. A state's shares are as the DFT code divides it among the atoms, and another division would give other shares.", "zero_of_the_shifts": "The blank only adds HfO₂ to HfO₂, which should shift nothing, yet its vacuum step lies 0.26 ± 0.05 V from that of the stack with no layer, for an unknown cause. So the zero of these shifts is unsure by about that much, and those from the blank were mostly more negative than the measured ones.", "threshold_shift_of_all_cells_V": {"mean": -0.267, "standard_error": 0.06, "cells": 127, "mean_from_the_stack_with_no_layer": -0.001}, "r2SCAN": {"vacuum_step_hafnia_less_silica_eV": -0.824, "slab_gap_eV": 1.957, "highest_filled_state_shares": {"Si": 0.0, "O": 0.95, "Hf": 0.04, "Pa": 0.01, "V": 0.0}, "lowest_empty_state_shares": {"Si": 0.0, "O": 0.23, "Hf": 0.03, "Pa": 0.03, "V": 0.71}, "threshold_shift_V": -1.318, "largest_force_left_eV_per_angstrom": 0.094, "dopants": {"Pa": {"effective_coordination_number": 5.35, "oxygen_bond_angstrom": 2.161, "share_of_its_oxygens_on_Si": 0.23, "share_of_its_oxygens_on_Hf": 0.71}, "V": {"effective_coordination_number": 4.72, "oxygen_bond_angstrom": 1.79, "share_of_its_oxygens_on_Si": 0.0, "share_of_its_oxygens_on_Hf": 0.7}}, "Si_O_Si_bridges": 40, "oxygens_on_one_Si": 16, "O_O_bonds": 0}, "structure_from_the_learned_potentials": {"cell_angstrom": [10.5, 10.5, 30.0], "elements": "Si Si O O O Si O Si Si O O Si O O Si O O O O O O Si O O Si Si Si Si O O O Si O O O O Si O Si O O O O O Si O O O Si O O Si O Si O O Si O O O Si O Si O O O O O Si O Si O Hf O Hf O O O O O O O O O Hf Hf Hf Hf O O O O O O O Hf Hf Hf O O O O O Hf Hf O O O O Hf O Hf O O O Hf O Hf Hf O Hf O O Hf O O O O Hf Hf Hf O Hf O O O O O Hf O Hf O O O Pa Pa O O O V O Pa O O O O Pa O O O Pa V O O O O O O Pa O O O", "tags": "1101001110111000010010110100001001100010000000110111110001011111001110111111111111212121212221121122212222212222121221221212122121211121211112221111111111111111111111111111", "positions_angstrom": [[9.278, 1.823, 12.75], [5.682, 7.551, 9.592], [6.332, 1.3, 5.309], [3.302, 6.852, 12.639], [5.314, 8.679, 8.517], [4.929, 1.329, 6.163], [6.291, 0.176, 11.63], [9.698, 3.292, 10.061], [2.501, 8.609, 15.654], [9.841, 3.925, 7.036], [9.791, 4.613, 10.938], [6.758, 9.201, 12.095], [4.129, 10.474, 12.865], [1.359, 10.039, 5.556], [8.41, 9.022, 7.504], [3.289, 8.158, 5.736], [5.456, 6.79, 6.533], [9.286, 2.089, 11.067], [3.045, 9.826, 7.749], [9.927, 9.384, 7.074], [4.546, 6.53, 10.053], [8.284, 3.799, 7.498], [4.54, 2.104, 11.362], [9.003, 7.07, 10.479], [10.483, 0.13, 6.201], [0.292, 9.7, 12.142], [7.74, 1.018, 6.084], [6.879, 6.454, 7.227], [4.402, 2.863, 6.243], [0.426, 1.409, 7.071], [1.838, 10.095, 12.124], [3.821, 6.833, 6.515], [3.861, 0.31, 5.473], [4.099, 4.448, 12.119], [10.183, 2.932, 13.495], [8.003, 7.577, 6.898], [0.567, 2.962, 7.463], [3.082, 6.84, 7.994], [2.611, 0.216, 13.394], [7.867, 2.301, 7.07], [8.279, 9.181, 9.096], [9.19, 0.723, 5.33], [6.716, 6.516, 8.846], [3.444, 5.372, 5.889], [4.472, 10.071, 8.522], [1.948, 3.514, 6.888], [5.343, 2.956, 13.828], [4.166, 10.41, 10.067], [2.856, 9.693, 6.119], [9.439, 4.968, 17.673], [6.639, 3.651, 11.595], [3.412, 5.783, 9.193], [6.219, 8.257, 10.877], [4.8, 3.982, 15.084], [8.104, 3.951, 9.09], [0.556, 2.949, 9.081], [3.469, 4.04, 6.838], [3.787, 5.158, 18.97], [7.447, 10.14, 6.866], [0.154, 8.264, 12.93], [5.209, 3.299, 12.208], [2.278, 8.976, 17.196], [2.855, 5.445, 11.975], [1.614, 4.887, 12.886], [3.98, 4.497, 8.344], [5.157, 0.792, 7.697], [2.359, 5.466, 10.385], [8.337, 9.154, 11.846], [4.734, 0.525, 11.458], [7.414, 4.981, 6.802], [9.014, 8.666, 10.442], [10.445, 9.402, 10.578], [7.691, 6.449, 20.637], [0.609, 7.676, 18.97], [9.809, 3.712, 19.235], [8.749, 5.754, 13.27], [8.197, 7.337, 18.814], [6.024, 5.378, 20.23], [5.875, 0.104, 20.426], [1.305, 7.46, 15.396], [6.693, 5.525, 17.4], [9.617, 2.646, 21.053], [2.488, 9.532, 24.682], [5.906, 2.577, 20.976], [2.485, 2.848, 23.157], [4.339, 6.659, 20.46], [5.985, 8.096, 23.162], [7.643, 1.336, 20.245], [4.236, 6.693, 22.676], [4.282, 8.08, 19.064], [9.487, 9.528, 24.687], [7.735, 9.215, 22.869], [2.485, 1.471, 24.629], [9.387, 0.098, 20.779], [9.402, 1.722, 18.659], [4.238, 0.182, 24.254], [2.529, 9.178, 19.229], [0.74, 6.439, 20.612], [2.486, 6.722, 24.632], [0.736, 9.215, 22.866], [0.739, 6.694, 22.675], [7.763, 3.514, 19.392], [0.736, 3.965, 22.864], [5.986, 2.848, 23.157], [7.737, 0.181, 24.255], [2.483, 4.28, 24.683], [7.734, 6.695, 22.676], [9.491, 5.335, 20.555], [4.235, 1.444, 22.673], [7.736, 5.431, 24.255], [0.738, 1.443, 22.671], [9.486, 2.847, 23.156], [9.489, 7.838, 21.025], [5.987, 4.276, 24.686], [3.861, 0.186, 18.672], [4.235, 5.432, 24.257], [7.737, 1.443, 22.672], [4.957, 7.114, 13.775], [0.737, 5.431, 24.254], [9.486, 6.718, 24.629], [0.661, 1.221, 20.553], [4.236, 3.966, 22.868], [0.716, 10.31, 18.997], [9.486, 8.097, 23.161], [1.164, 2.746, 19.175], [4.239, 9.218, 22.865], [9.486, 1.467, 24.625], [1.121, 5.115, 18.974], [2.487, 8.098, 23.159], [4.222, 1.265, 20.539], [0.737, 0.182, 24.253], [8.492, 1.428, 16.073], [6.8, 1.683, 15.188], [6.505, 8.125, 16.823], [5.985, 9.526, 24.691], [9.644, 9.318, 17.218], [9.487, 4.278, 24.684], [2.475, 0.098, 20.779], [1.433, 3.247, 14.494], [0.452, 5.005, 15.368], [9.484, 9.132, 19.373], [5.987, 1.466, 24.624], [7.737, 3.966, 22.867], [5.983, 6.717, 24.632], [10.289, 0.707, 16.899], [0.066, 6.35, 13.672], [6.076, 7.713, 21.057], [6.349, 1.67, 18.445], [6.27, 6.194, 12.327], [2.556, 3.996, 19.717], [10.036, 0.381, 12.941], [5.767, 9.961, 18.074], [2.156, 9.947, 14.763], [2.545, 2.691, 21.098], [3.882, 2.785, 19.114], [5.834, 0.227, 16.091], [5.836, 3.744, 18.663], [0.886, 2.24, 16.17], [5.748, 3.22, 16.206], [2.445, 7.795, 20.907], [7.77, 5.455, 11.278], [7.575, 6.918, 17.17], [3.917, 8.033, 15.223], [2.345, 1.768, 13.594], [7.813, 1.696, 13.436], [7.752, 10.056, 18.899], [8.924, 6.923, 16.006], [5.296, 5.48, 14.819], [0.273, 6.335, 17.097], [2.478, 5.199, 21.016], [6.223, 8.664, 13.485], [3.22, 3.897, 15.269]]}, "structure_after_r2SCAN": {"cell_angstrom": [10.5, 10.5, 30.0], "elements": "Si Si O O O Si O Si Si O O Si O O Si O O O O O O Si O O Si Si Si Si O O O Si O O O O Si O Si O O O O O Si O O O Si O O Si O Si O O Si O O O Si O Si O O O O O Si O Si O Hf O Hf O O O O O O O O O Hf Hf Hf Hf O O O O O O O Hf Hf Hf O O O O O Hf Hf O O O O Hf O Hf O O O Hf O Hf Hf O Hf O O Hf O O O O Hf Hf Hf O Hf O O O O O Hf O Hf O O O Pa Pa O O O V O Pa O O O O Pa O O O Pa V O O O O O O Pa O O O", "tags": "1101001110111000010010110100001001100010000000110111110001011111001110111111111111212121212221121122212222212222121221221212122121211121211112221111111111111111111111111111", "positions_angstrom": [[9.446, 1.894, 12.711], [5.706, 7.57, 9.592], [6.332, 1.3, 5.309], [3.51, 6.951, 12.569], [5.314, 8.679, 8.517], [4.929, 1.329, 6.163], [6.483, 0.204, 11.492], [9.701, 3.302, 10.023], [2.816, 8.838, 15.512], [9.841, 3.925, 7.036], [9.825, 4.62, 10.893], [6.926, 9.243, 12.01], [4.317, 10.584, 12.807], [1.359, 10.039, 5.556], [8.41, 9.022, 7.504], [3.289, 8.158, 5.736], [5.456, 6.79, 6.533], [9.362, 2.096, 11.042], [3.045, 9.826, 7.749], [9.927, 9.384, 7.074], [4.575, 6.548, 10.042], [8.284, 3.799, 7.498], [4.778, 2.191, 11.32], [9.253, 7.113, 10.322], [10.483, 0.13, 6.201], [0.483, 9.847, 12.016], [7.74, 1.018, 6.084], [6.879, 6.454, 7.227], [4.402, 2.863, 6.243], [0.426, 1.409, 7.071], [1.994, 10.365, 12.012], [3.821, 6.833, 6.515], [3.861, 0.31, 5.473], [4.192, 4.502, 12.103], [10.402, 2.97, 13.443], [8.003, 7.577, 6.898], [0.567, 2.962, 7.463], [3.082, 6.84, 7.994], [2.809, 0.435, 13.287], [7.867, 2.301, 7.07], [8.279, 9.181, 9.096], [9.19, 0.723, 5.33], [6.716, 6.516, 8.846], [3.444, 5.372, 5.889], [4.472, 10.071, 8.522], [1.948, 3.514, 6.888], [5.579, 3.12, 13.792], [4.251, 10.47, 10.065], [2.856, 9.693, 6.119], [9.936, 5.3, 17.642], [6.791, 3.804, 11.515], [3.436, 5.795, 9.187], [6.311, 8.242, 10.867], [5.045, 4.12, 15.053], [8.104, 3.951, 9.09], [0.556, 2.949, 9.081], [3.469, 4.04, 6.838], [4.409, 5.337, 18.889], [7.447, 10.14, 6.866], [0.451, 8.41, 12.793], [5.383, 3.42, 12.167], [2.685, 9.07, 17.088], [2.98, 5.55, 11.96], [1.722, 5.091, 12.9], [3.98, 4.497, 8.344], [5.157, 0.792, 7.697], [2.409, 5.503, 10.4], [8.496, 9.102, 11.774], [4.931, 0.609, 11.393], [7.414, 4.981, 6.802], [9.188, 8.701, 10.353], [10.567, 9.546, 10.468], [8.274, 6.618, 20.512], [1.141, 7.862, 18.887], [10.334, 3.913, 19.097], [8.976, 5.954, 13.133], [8.736, 7.529, 18.687], [6.613, 5.562, 20.114], [6.408, 0.266, 20.282], [1.631, 7.686, 15.237], [7.246, 5.668, 17.246], [10.161, 2.83, 20.904], [3.062, 9.717, 24.543], [6.455, 2.769, 20.808], [3.06, 3.033, 23.017], [4.941, 6.863, 20.327], [6.56, 8.282, 23.023], [8.239, 1.549, 20.109], [4.811, 6.878, 22.537], [4.853, 8.294, 18.92], [10.062, 9.713, 24.548], [8.31, 9.4, 22.73], [3.06, 1.657, 24.49], [9.956, 0.287, 20.68], [9.937, 1.917, 18.542], [4.813, 0.368, 24.115], [3.052, 9.364, 19.103], [1.312, 6.607, 20.503], [3.061, 6.907, 24.493], [1.311, 9.4, 22.727], [1.314, 6.88, 22.536], [8.308, 3.7, 19.256], [1.31, 4.15, 22.725], [6.561, 3.034, 23.018], [8.312, 0.366, 24.116], [3.058, 4.465, 24.544], [8.309, 6.88, 22.537], [10.073, 5.504, 20.444], [4.81, 1.629, 22.534], [8.311, 5.617, 24.116], [1.313, 1.628, 22.532], [10.061, 3.033, 23.017], [10.049, 8.012, 20.901], [6.562, 4.462, 24.546], [4.396, 0.342, 18.544], [4.81, 5.617, 24.118], [8.312, 1.629, 22.533], [5.175, 7.205, 13.678], [1.312, 5.616, 24.115], [10.061, 6.904, 24.49], [1.213, 1.406, 20.421], [4.811, 4.151, 22.729], [1.242, 10.502, 18.869], [10.061, 8.283, 23.021], [1.707, 2.967, 19.065], [4.814, 9.403, 22.726], [10.061, 1.653, 24.486], [1.724, 5.335, 18.792], [3.062, 8.283, 23.02], [4.768, 1.437, 20.409], [1.312, 0.368, 24.113], [8.832, 1.566, 16.015], [7.109, 1.848, 15.197], [7.075, 8.269, 16.732], [6.56, 9.711, 24.552], [10.157, 9.457, 17.119], [10.062, 4.463, 24.544], [3.017, 0.273, 20.651], [1.66, 3.457, 14.392], [0.856, 5.238, 15.375], [10.025, 9.318, 19.28], [6.562, 1.651, 24.485], [8.312, 4.151, 22.727], [6.558, 6.902, 24.492], [10.683, 0.857, 16.752], [0.2, 6.614, 13.76], [6.659, 7.898, 20.909], [6.851, 1.847, 18.328], [6.451, 6.245, 12.338], [3.114, 4.154, 19.596], [10.144, 0.422, 12.877], [6.316, 10.116, 18.044], [2.364, 10.189, 14.69], [3.106, 2.858, 20.959], [4.404, 2.951, 18.982], [6.213, 0.344, 16.06], [6.359, 3.924, 18.568], [1.15, 2.47, 16.081], [6.03, 3.399, 16.183], [3.023, 7.962, 20.754], [7.925, 5.592, 11.204], [8.142, 7.056, 17.04], [4.214, 8.279, 15.058], [2.6, 1.993, 13.482], [7.986, 1.801, 13.401], [8.317, 10.278, 18.812], [9.484, 7.098, 15.819], [5.482, 5.644, 14.841], [0.872, 6.564, 17.061], [3.011, 5.347, 20.889], [6.447, 8.764, 13.436], [3.469, 3.994, 15.234]]}, "run_times": ["melt and quench of 2 cells with the learned potential PET-MAD, 64 runs (172 atoms): 1,989 to 6,439 s each on 4 vCPUs (AMD EPYC, Intel Xeon).", "r²SCAN relaxation, 128 runs (172 atoms): 423 to 2,079 s each on 16 vCPUs (AMD EPYC, Intel Xeon).", "HSE06 single point, 4 runs (172 atoms): 623 to 1,666 s each on 16 vCPUs (AMD EPYC, Intel Xeon)."]}